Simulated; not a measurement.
{"formula": "ReTe2", "space_group": "P-1", "property": "one free layer's structure and bands, and the energy to peel it off the crystal", "method": {"name": "r²SCAN+rVV10, with HSE06 for the gap that is marked so", "program": "dft", "known_error": "In our tests its exfoliation energies lay within the wide scatter of measurements for three crystals and 35% under the one measurement for a fourth, the gaps of 11 monolayers were on average a fifth narrower than tunnelling spectra give on a substrate (which itself narrows them), and the ionisation energies of three dichalcogenides were within 0.15 eV of the usual values on a substrate, so that with the narrow gaps their affinities came out 0.4 to 0.6 eV too large, while wide-gap BN's ionisation energy was 1.5 eV too small. Those tests were all without HSE06."}, "notes": ["Here k is in the reciprocal vectors of the layer's cell.", "The layer's other figures leave out spin–orbit coupling.", "The shortest contact between the crystal's layers is Te–Te.", "The layer was relaxed with about 14 Å of vacuum between its images, keeping its symmetry, and wasn't tested for distortions or unstable vibrations. Its cell is converged to about 0.3% by its stress, with any steps made between relaxations in fixed cells.", "The space group and the ground state are the bulk crystal's, as are the sizes of the errors in the later notes, though their warnings about the method hold for the layer too.", "The remaining notes are on the crystal's structure and ground state.", "Without spin–orbit coupling, a narrow gap in r²SCAN+rVV10 of a compound of Sb, Te, Hg or Tl can be too wide as well as too narrow."], "caution": "Some of these results are doubtful; see the notes after them.", "values": {"exfoliation_energy_meV_per_Å2": 20.7, "exfoliation_energy_meV_per_atom": 76, "layer_band_gap_eV": 1.05, "layer_gap_is_direct": false, "layer_least_direct_gap_eV": 1.3, "layer_valence_top_at": "Γ", "layer_conduction_bottom_at": "a point near k = (0.28, −0.61)", "layer_band_gap_hse06_eV": 1.49, "layer_band_gap_with_spin_orbit_eV": 0.99, "layer_ionisation_energy_eV": 4.81, "layer_electron_affinity_eV": 3.76, "layer_magnetic_order": "none", "layer_thickness_between_outermost_nuclei_Å": 4.13, "layer_strain_when_freed_percent": {"least": -0.2, "greatest": 0.0}, "layer_spacing_in_the_crystal_Å": 7.05, "shortest_contact_between_layers_Å": 3.85}, "structure": {"free_layer": {"layer_group_in_its_standard_setting": "p-1", "cell": {"a": 7.03, "b": 7.17, "gamma": 118.96}, "columns": ["element", "x", "y", "height_Å"], "atoms": [["Re", 0.4248, 0.6766, -0.081], ["Re", 0.0114, 0.7009, -0.029], ["Re", 0.9887, 0.2991, 0.029], ["Re", 0.5752, 0.3234, 0.081], ["Te", 0.1416, 0.5547, -2.067], ["Te", 0.6844, 0.6063, -1.797], ["Te", 0.6437, 0.0619, -1.51], ["Te", 0.1847, 0.097, -1.309], ["Te", 0.8153, 0.903, 1.309], ["Te", 0.3563, 0.9381, 1.51], ["Te", 0.3156, 0.3937, 1.797], ["Te", 0.8584, 0.4453, 2.067]], "relaxed_in": "r²SCAN+rVV10"}, "bulk_crystal": {"cell": {"a": 7.047, "b": 7.173, "c": 7.476, "alpha": 71.29, "beta": 76.75, "gamma": 60.98}, "sites": [["Re", "2i", 0.0109, 0.2981, 0.0035], ["Re", "2i", 0.4241, 0.3204, 0.0112], ["Te", "2i", 0.1128, 0.359, 0.2929], ["Te", "2i", 0.1659, 0.85, 0.185], ["Te", "2i", 0.3411, 0.6799, 0.7449], ["Te", "2i", 0.3784, 0.1228, 0.7865]], "relaxed_in": "r²SCAN+rVV10", "starting_structure": "a calculated one from the Materials Project"}}, "ground_state": {"method": "r²SCAN+rVV10", "program": "dft", "energy_above_hull_meV_per_atom": 60, "magnetic_order": "none"}, "notes_on_the_results": {"notes": ["Where the edges lie is less sure than the gap, since other valleys may come close.", "In HSE06, by the DFT code, at the same positions and without spin–orbit coupling, the layer's gap is 1.49 eV, indirect by 0.21 eV. The crystal's gap in HSE06 is 0.88 eV.", "In the DFT code's r²SCAN+rVV10, the layer's gap is 0.99 eV with spin–orbit coupling and 1.05 eV without."]}, "run_times": {"this_property": ["r²SCAN+rVV10 single point, 11 runs (12 atoms): from 11 s to 21 s (both of those: 150 k-points) on 16 vCPUs (AMD EPYC), summing to 2.6 min.", "r²SCAN+rVV10 single point, 2 runs (12 atoms, cell with vacuum): 14 s (9 k-points) and 15 s (16 k-points) on 4 vCPUs (AMD EPYC).", "r²SCAN+rVV10 relaxation in a fixed cell, 5 runs (12 atoms, 25 k-points, cell with vacuum): from 13 s to 22 s (both of those: 5 steps) on 16 vCPUs (AMD EPYC), summing to 84 s.", "r²SCAN+rVV10 single point with band energies, 8 runs (12 atoms, 16 k-points, cell with vacuum): from 12 s (bands at 17 k-points) to 38 s (bands at 55 k-points) on 16 vCPUs (AMD EPYC), summing to 3.0 min.", "HSE06 single point with band energies, 2 runs (12 atoms): 30 s (60 k-points, bands at 7 k-points) and 80 s (12 k-points, bands at 4 k-points, cell with vacuum) on 32 vCPUs.", "HSE06 single point (12 atoms, 60 k-points): 76 s on 32 vCPUs (AMD EPYC).", "r²SCAN+rVV10+SOC single point with band energies (12 atoms, 9 k-points, bands at 16 k-points, cell with vacuum): 30 s on 16 vCPUs (AMD EPYC).", "Together these used 3.7 vCPU-hours."]}}